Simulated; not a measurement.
{"formula": "C6H8N4O6S2", "space_group": "C2/c", "property": "effective masses", "method": {"name": "r²SCAN+rVV10 without spin–orbit coupling or phonons, as the bare bands' conductivity masses, averaged over each edge's carriers at 300 K", "program": "The DFT code and BoltzTraP2 26.3.1"}, "notes": ["A carrier's mass is the harmonic mean over directions.", "The distance to the next band is the least at one k-point, among the states within 0.1 eV of the edge.", "A density-of-states mass gives the effective density of states at 300 K, and can lie under the conductivity mass where a band isn't parabolic.", "Values are capped at 50 mₑ. A heavier mass is only rough, and the interpolation's noise can make it far too light.", "Coordinates of k are in the reciprocal axes of the conventional cell.", "The remaining notes are on the crystal's structure and ground state.", "In a crystal of molecules, the gap in r²SCAN+rVV10 was typically 35 to 45% narrower than by G₀W₀ in our tests."], "values": {"electron_mass_mₑ": 8.5, "electron_masses_by_direction_mₑ": {"at 7° from the normal to the ab plane": 7.0, "along b": 7.1, "at 7° from a": 14}, "electron_density_of_states_mass_mₑ": 7.4, "effective_density_of_conduction_states_at_300_K_per_cm3": 5.1e+20, "conduction_bottom_at": "Γ", "distance_to_the_next_conduction_band_eV": 0.0, "hole_mass_mₑ": 3.8, "hole_masses_by_direction_mₑ": {"along b": 2.0, "along a": 3.5, "normal to the ab plane": "over 50"}, "hole_density_of_states_mass_mₑ": 11, "effective_density_of_valence_states_at_300_K_per_cm3": 8.7e+20, "valence_top_at": "zone-boundary point k = (0.5, 0.5, 0)", "distance_to_the_next_valence_band_eV": 0.0}, "structure": {"cell": {"a": 7.566, "b": 10.274, "c": 13.113, "beta": 98.82}, "sites": [["C", "8f", 0.0189, 0.062, 0.4782], ["C", "8f", 0.0185, 0.1855, 0.9862], ["C", "8f", 0.0997, 0.0833, 0.3909], ["H", "8f", 0.0309, 0.3736, 0.4506], ["H", "8f", 0.0798, 0.216, 0.9209], ["H", "8f", 0.1505, 0.0163, 0.3388], ["H", "8f", 0.1632, 0.2642, 0.323], ["O", "8f", 0.0508, 0.4631, 0.9058], ["O", "8f", 0.2059, 0.3278, 0.7939], ["O", "8f", 0.217, 0.4336, 0.2819], ["N", "8f", 0.0373, 0.2731, 0.4508], ["N", "8f", 0.108, 0.2113, 0.3767], ["S", "8f", 0.1184, 0.4512, 0.8072]], "relaxed_in": "r²SCAN+rVV10", "starting_structure": "a measured one from the Crystallography Open Database"}, "ground_state": {"method": "r²SCAN+rVV10", "program": "dft", "energy_above_hull_meV_per_atom": 217, "magnetic_order": "none"}, "notes_on_the_results": {"notes": ["Holes, whose edge lies at the zone-boundary point k = (0.5, 0.5, 0): 1.98 mₑ along b, 3.48 along a and 430 normal to the ab plane, with a harmonic mean of 3.77. Their density-of-states mass, with all bands and valleys, is 10.6 mₑ. At the edge's own wavevector, the next band lies 0.36 eV lower. Among the states within 0.1 eV of the edge, that vertical distance falls to zero."], "on_the_method": {"known_error": "We have no test on crystals of molecules or on bands as narrow as its electrons' and holes', whose masses depend strongly on the functional, and whose real carriers often hop as small polarons."}}, "run_times": {"this_property": ["r²SCAN+rVV10 single point with band energies, 6 runs (52 atoms, 18 k-points): from 15 s (bands at 9 k-points) to 73 s (bands at 320 k-points) on 16 vCPUs, summing to 4.0 min.", "BoltzTraP2, band interpolation and Boltzmann transport (52 atoms, 7 bands, 531 irreducible k-points): 14 s on 4 vCPUs (AMD EPYC).", "Together these used 65 vCPU-minutes."]}}